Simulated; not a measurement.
{"formula": "Li16Nb2ON8", "space_group": "R-3", "property": "large polarons", "method": {"name": "r²SCAN, by Fröhlich's model and Feynman's solution of it, from the band masses, the Born charges and the vibrations at Γ", "program": "dft", "known_error": "In our tests on six simple semiconductors and halides, the electrons' coupling lay within 20% of the value that follows from measurements in five (listed by Devreese, arXiv:cond-mat/0004497) and was half of it in CuCl (whose measured phonon we took from memory), and holes, edges of d or f bands and compounds of Pb, Bi or Po weren't tested."}, "notes": ["Masses are in electron masses, at the polar phonons' energy from each band edge, and α is the Fröhlich coupling. The model leaves out short-range forces, which can trap a carrier whatever its α.", "Here k is in the reciprocal vectors of the cell that is given.", "The remaining notes are on the crystal's structure and ground state.", "The gap in r²SCAN is typically 20 to 30% too narrow, by our tests."], "values": {"electron_frohlich_coupling": 1.85, "electron_polaron_binding_meV": 148, "electron_polaron_mass_m_e": 1.9, "hole_frohlich_coupling": 3.73, "hole_polaron_binding_meV": 306, "hole_polaron_mass_m_e": 14, "mean_longitudinal_polar_phonon_meV": 78}, "structure": {"cell": {"a": 5.941, "c": 25.288}, "sites": [["Li", "6c", 0, 0, 0.0776], ["Li", "6c", 0, 0, 0.4173], ["Li", "18f", 0.0071, 0.3665, 0.3096], ["Li", "18f", 0.0231, 0.3879, 0.8084], ["Nb", "6c", 0, 0, 0.2495], ["O", "3a", 0, 0, 0], ["N", "6c", 0, 0, 0.3267], ["N", "18f", 0.001, 0.3123, 0.2246]], "relaxed_in": "r²SCAN", "starting_structure": "a calculated one from the Materials Project"}, "ground_state": {"method": "r²SCAN", "program": "dft", "energy_above_hull_meV_per_atom": 0, "magnetic_order": "none"}, "notes_on_the_results": {"notes": ["ε∞ is 4.44 and ε₀ is 9.83, and 1/ε∞ − 1/ε₀, as a mean over directions, is 0.123. The longitudinal polar modes that screen most lie between 48 and 100 meV.", "Electrons, at the zone-boundary point k = (0, 0.5, 1): the conductivity mass is 1.3, and α uses ⟨√m⟩² = 1.3. Summed over the polar modes, α is 1.85, and with a mean phonon of 78 meV the length √(ħ/2mω) is 6.2 Å. The polaron is bound by 148 meV, and its mass is 1.9. With the band's anisotropy, the coupling adds to the polaron's mass, to first order, as α = 2.05 would in a round band. By direction and band, the masses run from about 0.66 to 2.5 or more, so one mass stands for them only roughly.", "Holes, at a point near k = (0.45, −0.21, 1.32): the conductivity mass is 5.2, and α uses ⟨√m⟩² = 5.0. Summed over the polar modes, α is 3.73, and with a mean phonon of 78 meV the length √(ħ/2mω) is 3.1 Å. The polaron is bound by 306 meV, and its mass is 14. With the band's anisotropy, the coupling adds to the polaron's mass, to first order, as α = 4.41 would in a round band. By direction and band, the masses run from about 2.0 to 11 or more, so one mass stands for them only roughly. So heavy a carrier, with so short a length, may really be a small polaron, which this model doesn't describe.", "Each band within 0.12 eV of an edge is calculated out to 0.4 Å⁻¹ from it, and interpolated smoothly between the calculated directions. The conductivity mass is from the carriers' mean squared speed in those bands, by Boltzmann's weights. Their kT is set to two fifths of the phonons' energy, so that a parabolic band's current would be carried at that energy.", "For the coupling and the range of masses, a band is taken as a parabola in each direction, which understates α and the polaron's mass where it flattens further out. Where it doesn't reach the phonons' energy, the parabola is fitted where it comes nearest to that, and is rough. In the coupling, a split-off band counts by its Boltzmann factor at 300 K, or is left out if it's over 0.04 eV away and flat in some direction. A polaron's mass is the conductivity mass times the factor that Feynman's whole solution gives for the ellipsoid that best fits its band."]}, "run_times": {"this_property": ["r²SCAN DFPT Γ-point phonons, permittivity and Born charges with their ground state (27 atoms, 49 k-points, further k-points of its own for the field's response): 28 s on 16 vCPUs (AMD EPYC).", "r²SCAN single point with band energies, 2 runs (27 atoms, 49 k-points): 16 s (bands at 189 k-points) and 20 s (bands at 393 k-points) on 16 vCPUs (AMD EPYC).", "r²SCAN single point with band energies (27 atoms, 49 k-points, bands at 1 k-point): 6 s on 4 vCPUs (AMD EPYC).", "Together these used 17 vCPU-minutes."]}}